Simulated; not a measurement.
{"formula": "Co2Ni7", "space_group": "P-31m", "property": "magnetocrystalline anisotropy and orbital moments", "method": {"name": "r²SCAN with spin–orbit coupling, in the projected form, by second variation, summed by tetrahedra, without the spins' canting", "program": "dft", "known_error": "On 20 ferromagnetic metals in our tests, given their measured structures and orders, it had the measured easy direction for 16 and the anisotropy constant within a factor of two for 10, but another order can reverse its sign. r²SCAN has no unique form for spins that can tilt. On 60 random magnets with small cells, in the DFT code but with smearing, older PAW data and coarser k-meshes, the spin–orbit part in its multicollinear form, which we trust less, differed from the projected form's by a median of 21%, and had the other sign for 6."}, "notes": ["The anisotropy field is 2K/M, the magnetic hardness is √(K/μ₀M²), and the bound on the energy product is for a coercivity as large as that field.", "The anisotropy is for 0 K, and includes the dipolar energy. We haven't tested the orbital moments against measurements.", "An element's sites are numbered as they come in the structure.", "The remaining notes are on the crystal's structure and ground state.", "r²SCAN puts the magnetic metals Cr, Fe and Co too low in energy beside many of their compounds, so one that has been made can seem unstable, most of all where that element is among its competing phases.", "r²SCAN can give a metal moments that are too large, or that the real one lacks, and can choose the wrong order."], "values": {"anisotropy_constant_MJ_per_m3": 0.63, "anisotropy_energy_meV_per_magnetic_atom": 0.041, "easy_axis": "c", "direction_is_clear_of_the_k_point_error": true, "anisotropy_field_T": 1.5, "magnetic_hardness_parameter": 0.83, "bound_on_the_energy_product_kJ_per_m3": 228, "spin_magnetisation_T": 1.07, "orbital_moments_μB": {"spins along c": {"Co": 0.073, "Ni1": 0.048, "Ni2": 0.05}, "spins along [1 −1 0]": {"Co": 0.081, "Ni1": 0.048, "Ni2": 0.047}}}, "structure": {"cell": {"a": 4.256, "c": 6.049}, "sites": [["Co", "2c", "1/3", "2/3", 0], ["Ni", "1a", 0, 0, 0], ["Ni", "6k", 0.3355, 0, 0.3322]], "relaxed_in": "r²SCAN", "starting_structure": "a calculated one from the Alexandria database"}, "ground_state": {"method": "r²SCAN", "program": "dft", "energy_above_hull_meV_per_atom": 13, "magnetic_order": "ferromagnetic"}, "notes_on_the_results": {"notes": ["Spin–orbit coupling is added to the collinear state by second variation. In r²SCAN the spin moments within atomic spheres are Co 1.98, Ni1 0.78, Ni2 0.78 μB. The magnetic atoms are taken to be those of Co, Ni1 and Ni2.", "The easy axis is c. Spins at right angles to it, along [1 −1 0], cost 0.041 meV per magnetic atom more, so K = 0.63 MJ/m³, to within about 0.04 from the k-points and how they are summed.", "In meV per magnetic atom, the energy along [1 −1 0] less that along c is made of +0.041 from spin–orbit coupling in second variation with smearing, +0.004 from removing the smearing and −0.003 from the dipolar fields between the atoms (without a sample's shape). Half the change in each element's spin–orbit energy is Co −0.010, Ni +0.051. That splits what two elements cause together equally between them, and would add up to the first part if second order were exact.", "Orbital moments are means over a site's atoms, projected on orthogonalised (Löwdin) atomic orbitals, in second variation, and positive where parallel to the atom's spin.", "The dipolar part is summed over the spin density of the run without spin–orbit coupling. It leaves out each atom's field on itself, taking an atom to be all the points that lie nearest to it.", "In its projected form, r²SCAN sees the spin density only along the direction that is being tested, so a tilt of the spins away from that direction has no exchange field. Symmetry lets the spins cant when they lie along some of these directions. The projected form leaves out the energy of that canting, which can exceed the whole anisotropy, and reverse its sign.", "The finest k-mesh has 10,368 points. The directions' energies are summed on it by tetrahedra, which have no smearing but converge more slowly with the k-mesh. The density, the spin and orbital moments and the elements' shares have a Gaussian smearing of 0.1 eV. The PAW data and the cutoff, of 561 eV, are the defaults of the DFT code."]}, "run_times": {"this_property": ["r²SCAN single point (9 atoms, 384 k-points, spin-polarised): 22 s on 4 vCPUs (Intel Xeon).", "NumPy and SciPy, dipolar sum over the spin density: 5 s on 4 vCPUs (Intel Xeon).", "r²SCAN single point with force-theorem magnetic anisotropy, continued from the converged state, 2 runs (9 atoms, 384 k-points, spin-polarised): 3.2 min (3,072-point k-mesh for the non-self-consistent bands) and 6.4 min (10,368-point k-mesh for the non-self-consistent bands) on 4 vCPUs (Intel Xeon).", "Together these used 40 vCPU-minutes."]}}